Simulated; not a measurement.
{"formula": "Mg3MoN4", "space_group": "Pmn2_1", "property": "point defect", "of": {"defect": "Mg vacancy", "site": ["Mg", "2a", 0, 0.1612, 0]}, "method": {"name": "r²SCAN supercell at one k-point, searched from several starting structures in PBEsol, corrected for its size, and set against HSE06's band edges", "program": "VASP 6.6.1, with our DFT code for the band edges and the permittivity, and pydefect 0.10.1 for the correction", "known_error": "This sort of defect wasn't checked systematically, but donors' levels deeper than 0.1 eV were 0.4 eV from measured ones on average, and anion vacancies' 0.6 eV, and localised holes were up to 0.8 eV too deep; formation energies were 0.5 eV off for Schottky and Frenkel pairs, nearly all in halides, and a like calculation of neutral oxygen vacancies was 0.8 eV off."}, "notes": ["At a charge of 0 or above, the vacancy's holes can bond the anions around it in many ways. So further starting structures brought those anions together, or moved one towards the empty site. The most promising new structures, if any, were also relaxed in r²SCAN, and count where it finds them clearly lower. A still lower one isn't ruled out.", "The remaining notes are on the crystal's structure and ground state.", "The gap in r²SCAN is typically 20 to 30% too narrow, by our tests."], "caution": "Some of these results are doubtful; see the notes after them.", "values": {"host_band_gap_eV": 4.25, "stable_charges": [0, -1, -2], "further_charges_may_be_stable": true, "transition_levels": [{"charges": "0/-1", "above_valence_band_eV": null, "below_conduction_band_eV": null}, {"charges": "-1/-2", "above_valence_band_eV": 1.47, "below_conduction_band_eV": 2.78, "kind": "hole localised at the defect"}], "formation_energy_with_fermi_level_at_valence_band_top_eV": {"0": null, "-1": 7.08, "-2": 8.55}, "formation_energy_with_fermi_level_in_mid_gap_eV": 4.3, "growth_for_these_energies": {"chemical_potentials_from_elements_at_0_K_eV": {"Mg": -0.87}, "in_equilibrium_with": ["solid Mg₃N₂ from the Materials Project", "solid MgMoN₂ from the Materials Project"]}, "unpaired_electrons": {"-1": 1, "-2": 0}, "capture_of_a_carrier": {"charge_before": -1, "captures": "electron", "zero_phonon_line_eV": 2.78, "relaxation_energy_eV": 0.5, "mean_phonon_energy_meV": 72, "huang_rhys_factor": 6.9, "classical_barrier_to_nonradiative_capture_eV": 2.61, "emission_peak_if_radiative_eV": 2.28, "emission_width_at_300_K_eV": 0.47}}, "structure": {"cell": {"a": 6.726, "b": 5.816, "c": 5.229}, "sites": [["Mg", "2a", 0, 0.1612, 0], ["Mg", "4b", 0.2476, 0.3309, 0.4993], ["Mo", "2a", 0, 0.8293, 0.4906], ["N", "2a", 0, 0.1351, 0.5969], ["N", "2a", 0, 0.8266, 0.1381], ["N", "4b", 0.2305, 0.6774, 0.5976]], "relaxed_in": "r²SCAN", "starting_structure": "a calculated one from the Materials Project"}, "ground_state": {"method": "r²SCAN", "program": "our DFT code", "energy_above_hull_meV_per_atom": 0, "magnetic_order": "none"}, "notes_on_the_results": {"notes": ["Charges from +4 to −2 were calculated, in a supercell of 64 atoms whose images lie 10.3 Å apart. There, at one mean-value k-point, away from Γ, VASP relaxed 36 defect structures with PBEsol, and then, with r²SCAN, the best at each charge that the defect held. A relaxation stops, often at its first step in the second functional, once it is predicted to gain under 4 meV more in the first or 8 meV in the second, and that gain is counted. One that runs out of steps may have up to 50 meV left. The size correction (after Kumagai and Oba) uses a static permittivity of 8.6 to 10.8 by axis. Of two sites it is on the one that is lowest at a charge of −2, by 0.20 eV in PBEsol. Its other charges were started only there, and on another site its levels may differ.", "Aligned by the mean electrostatic potential, HSE06's valence-band top lies 0.54 eV below r²SCAN's, and its conduction-band bottom 0.25 eV above r²SCAN's, whose gap is 3.46 eV with the supercell's settings. Unless it is said below, a deep level stays put while those edges move, so its depth changes by that edge's shift.", "The level (0/−1) isn't given: a further hole may well be held like the one before it, but this method can't show how deeply. At the level (−1/−2) the hole is localised on and around one N (one with 2 Mg and 1 Mo neighbours). Its energy is taken from the orbital that it empties, in the distorted cell with that orbital filled, since r²SCAN would spread it out, and moves with the valence-band top from r²SCAN to HSE06. It isn't known whether the defect can turn positive.", "At a charge of −2, its 4 nearest N (at first 2.08 to 2.11 Å away) move about 0.2 Å outwards. At a charge of −1 the defect has the localised hole. 43% of its orbital is on one N, with 23% on another N nearby. The first N's bond to Mo, of 1.80 Å, lengthens by 0.06 Å, and its 2 bonds to Mg, of 2.03 Å, lengthen by 0.04 Å.", "At a charge of 0 it or the atoms near it can rearrange, but the best such structure that was found misses being stable by 0.31 eV where it comes nearest: one N atom nearby moves 1.1 Å, and then has 1 N at 1.44 Å, while one other N atom moves 1.0 Å.", "By these energies the crystal can't form from N₂ at 1000 K and 1 bar (−1.03 eV for N), so the growth that needs the least of that gas is taken, whether or not it is the best.", "At a charge of −1 the defect can capture an electron from the conduction-band bottom, which frees 2.78 eV. The atoms then move, by 1.1 amu^½ Å in mass-weighted distance, and give 0.50 eV to phonons, so the emission peaks at 2.28 eV. Of that relaxation, 0.22 eV is the correction for the cell's size, mostly for the ions' polarisation beyond it. The motion and its forces are only those within the cell. By the forces that set off that motion, the phonons' mean energy is 72 meV, and so the Huang–Rhys factor is 6.9. That makes the band 0.45 eV wide at half its height in the cold, and 0.47 eV at 300 K. The two states' parabolas cross 2.6 eV up, which is the classical barrier to capture without light. Any error in HSE06's gap passes into these energies. Stiff modes rule the phonons' mean energy, so the Huang–Rhys factor is a lower bound. The electron is taken from its band's edge, though by this method it first traps itself in this crystal, by 0.30 eV, which would lower the zero-phonon line by as much. In our tests in GaN, this method's emission peaks were 0.15 to 0.9 eV too low.", "These further numbers aren't settled. States at a charge of +4, +3, +2 and +1 aren't counted, since this method can't put a further, loosely held hole on the same footing as the trapped first one. If they are counted, then by r²SCAN's own states, at +4, +3, +2, +1, 0, −1 and −2, without the trapped one, (+4/+3) lies 0.09 eV above the valence-band top, the metastable (0/−1) lies 0.53 eV above the valence-band top, (+3/+2) lies 0.77 eV above the valence-band top, (+2/+1) lies 0.91 eV above the valence-band top and (+1/−2) lies 1.02 eV above the valence-band top. A carrier in a wide orbital is counted from its band edge there, and moves with it from r²SCAN to HSE06. The energy of so spread a hole depends on the cell. At its one k-point, the perfect crystal's highest filled level lies 0.11 eV below the valence-band top.", "With the Fermi level at the valence-band top, Mo on Mg's site and a distant vacancy of Mo together cost 7.4 eV less, so there this vacancy may turn into such a pair.", "These numbers aren't settled, and are only for information. With the Fermi level at the valence-band top, the formation energy came out at 6.83 eV or less at a charge of 0. A bound isn't a run's energy, but that of the next charge with a weakly bound carrier added.", "Only the nearest neighbours are listed, so longer bonds may be left out. HSE06 often makes so wide a gap too narrow, by a few tenths of an eV or, in the widest, by over 2 eV, so levels may lie further from one edge or both than is given, and one just inside the true gap may be missed. The edges' error also passes into the formation energies of charged states, and of those with a shallow or localised carrier.", "The remaining notes are on the crystal's structure and ground state.", "Learned potentials relaxed some other structures of this formula and put them higher, and DFT didn't calculate them, so one may still be lower."]}, "run_times": {"this_property": ["Our DFT code, r²SCAN single point (16 atoms, 48 k-points): 7 s on 4 vCPUs (AMD EPYC 9R45).", "Our DFT code, HSE06 single point with band energies (16 atoms, 36 k-points, bands at 6 k-points): 66 s on 16 vCPUs (AMD EPYC).", "Our DFT code, r²SCAN single point with band energies (16 atoms, 108 k-points, bands at 4 k-points): 15 s on 4 vCPUs (AMD EPYC).", "Our DFT code, r²SCAN DFPT Γ-point phonons, permittivity and Born charges with their ground state (16 atoms, 48 k-points, further k-points of its own for the field's response): 91 s on 4 vCPUs (Intel Xeon 6975P-C).", "pydefect, finite-size charge corrections, 42 runs: 2 to 3 s each on 4 vCPUs, summing to 1.7 min.", "Its runs, timed or not, include those on the perfect crystal, and any on an element, but not those behind its hull of competing phases."]}}